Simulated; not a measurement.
{"formula": "Na2BiNpSe4", "space_group": "P2/m", "property": "band gap", "method": {"name": "HSE06, without phonons or spin–orbit coupling", "program": "dft", "known_error": "We have no test on such magnets, and in our tests on four magnetic dioxides of actinides HSE06 missed the measured gap by 0.3 eV on average."}, "notes": ["Whether the gap is direct is judged in the zone of the magnetic cell, which is twice as large as the crystal's primitive cell and folds its bands.", "Spin–orbit coupling, which is left out, may narrow or close this gap.", "In our tests on 266 insulators with bismuth, it took 0.45 eV off the gap in the median, and up to 1.7.", "HSE06 with spin–orbit coupling isn't set up here for magnets.", "The remaining notes are on the crystal's structure and ground state.", "A partly filled 5f shell has several states in r²SCAN, and a calculation can end in one that is up to 0.1 eV per atom above the lowest, with another gap and another ranking of the magnetic orders.", "The ground state's moments on neptunium are the spins alone, without the orbital moments that spin–orbit coupling brings. The real moments on neptunium, and their order, may be quite different, or they may vanish.", "r²SCAN puts the filled 5f levels of neptunium too high and the empty ones too low, so the real gap may be much wider than r²SCAN's.", "The ground state's two gaps alone don't show whether spin–orbit coupling has inverted the bands.", "r²SCAN+rVV10 can choose the wrong magnetic order, or give one to a crystal that really has none."], "caution": "The crystal's structure or ground state is in some doubt; see the notes after the results.", "values": {"band_gap_eV": 1.6, "gap_type": "direct", "least_direct_gap_eV": 1.6, "band_gap_with_spin_orbit_eV": null}, "structure": {"cell": {"a": 7.292, "b": 4.213, "c": 7.335, "beta": 109.44}, "sites": [["Na", "1a", 0, 0, 0], ["Na", "1e", 0.5, 0.5, 0], ["Bi", "1f", 0, 0.5, 0.5], ["Np", "1g", 0.5, 0, 0.5], ["Se", "2m", 0.2475, 0, 0.7414], ["Se", "2n", 0.2536, 0.5, 0.2592]], "relaxed_in": "r²SCAN+rVV10", "starting_structure": "a calculated one from the Alexandria database"}, "ground_state": {"method": "r²SCAN+rVV10", "program": "dft", "energy_above_hull_meV_per_atom": 5, "band_gap_eV": 0.76, "band_gap_with_spin_orbit_eV": 0.16, "magnetic_order": "antiferromagnetic", "kind_of_order_is_decided_in_this_method": false}, "notes_on_the_results": {"notes": ["The remaining notes are on the crystal's structure and ground state.", "The magnetic order is undecided, since the lowest states are too close to rank with confidence."]}, "run_times": {"this_property": ["HSE06 single point with band energies, with its SCF unconverged, 2 runs (16 atoms, 18 k-points, bands at 8 k-points, spin-polarised): 2.4 to 4.4 min each on 16 vCPUs (Intel Xeon).", "PBEsol+U single point, 2 runs (16 atoms, 6 k-points, spin-polarised): 14 s to 3.7 min each on 4 vCPUs (Intel Xeon).", "PBEsol+U search for the lowest filling of the orbitals (16 atoms, 6 k-points, spin-polarised, light settings): 3.1 min on 4 vCPUs (Intel Xeon).", "HSE06 single point with band energies (16 atoms, 18 k-points, bands at 8 k-points, spin-polarised): 24 min on 16 vCPUs (Intel Xeon).", "Together these used 8.7 vCPU-hours."]}}